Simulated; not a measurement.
{"material": "GaN with Mg on 16.7% of the cation sites and Ge on 16.7% of the cation sites, stress-free", "series": ["GaN with 8 Mg on cation sites and 8 X on cation sites, in a cell of 48 formula units, stress-free: the element X changes", "GaN with 8 X on cation sites and 8 Ge on cation sites, in a cell of 48 formula units, stress-free: the element X changes", "GaN with n Mg on cation sites and n Ge on cation sites, in a cell of 48 formula units, stress-free: the number n changes"], "method": "Plane-wave PAW DFT in our DFT code, with static nuclei, in a neutral periodic cell of 48 formula units, Ga32Mg8Ge8N48. Structures were searched with the learned potential PET-MAD, which also proposed the steps, and relaxed on r²SCAN+rVV10's forces at the k-point (¼, ¼, ¼). Values in r²SCAN, PBEsol and LDA are each relaxed again in that functional, on its own lattice, and HSE06's are single points on the r²SCAN+rVV10 structures. Energies, gaps and charges are taken on four k-points that include Γ, after a search for lower electronic states, which also tries spin in the main method, and in the others if the gap is narrow. A gap is between the last filled and the first empty level there, a defect's included. The smooth cutoff is centred at 570 eV, or 510 eV in HSE06. The cell's size and c/a are free, and it keeps its hexagonal shape. The cations are in one fixed quasi-random arrangement. Coordinations are Hoppe's effective ones, with their weighted bond lengths. The dopants' and vacancies' sites aren't searched again in the reversed state, so it can differ in energy. Uniform reversal is a climbing elastic band on which the columns of atoms along c are held in step. The atoms are otherwise free. A barrier is its top over the starting state. That top wasn't tested for a second unstable direction, so a lower way may lie beside it. The polarisation is half the charge that a reversal moves along c, by Berry phases. Those phases, and the images' and the reversed state's energies, are at (¼, ¼, ¼). The steepest slope is the field along c at which the band's own path would run downhill throughout. Nothing is relaxed in a field, so it only estimates the intrinsic coercive field. Real films switch by nuclei and moving walls, at lower fields. The free path holds no atoms, and its barrier depends on the cell's size. It was searched with PET-MAD, on which its way between the saddles rests. The other methods have only the saddle that is highest in the main one.", "known_errors": ["The checks against measurements give mean differences, for r²SCAN+rVV10 unless another method is named. Our marks were set beforehand. A value's is in brackets, and changes between compositions or stresses have to be within 50% of their size, with 80% going the right way.", "The polarisation, against the remanent one of AlScN, AlBN, AlYN, AlGdN, GaScN and ZnMgO films: 7% off on 15 values (mark 10%); the changes are 37% off; 6 of 6 go the right way. This met our marks.", "The steepest slope of a uniform reversal's energy against its polarisation, in stress-free cells, against alloy films' coercive fields: 4.0 times as large on 9 values (mark 50%). This missed our marks. In clamped AlScN it's 6 times. Films switch by nuclei and moving walls.", "That slope's relative changes, against those of coercive fields: the changes are 39% off; 12 of 14 go the right way. This met our marks.", "Barriers have no measured values. Other dopants weren't checked, nor the effects of vacancies.", "VASP's r²SCAN+rVV10 differs by 1% on 6 barriers (of 228 meV per formula unit on average).", "In undoped crystals, on 24 barriers (of 409 meV per formula unit on average), the differences from the RPA are 3% for r²SCAN+rVV10, 4% for r²SCAN, 8% for PBEsol, 4% for LDA and 2% for HSE06.", "The free path is searched twice, the second time harder, and the lower sound one is kept. ", "Our DFT code warns that the Berry phases' mesh is coarse, but 2×2×4 k-points changed 7 polarisations by 0.2% at most.", "Another quasi-random arrangement of the dopants changed 12 uniform barriers by 4% on average, and 19 meV per formula unit at most."], "starting_state": {"r²SCAN+rVV10": {"a_A": 3.197, "c_A": 5.183, "c_over_a": 1.621, "mean_u": 0.3778, "least_and_most_buckling_of_a_column_A": [0.54, 0.7], "volume_per_cation_site_A3": 22.94, "by_element": {"Ga": {"coordination": 3.9, "bond_A": 1.943, "bader_charge_e": 1.66}, "Mg": {"coordination": 3.9, "bond_A": 2.038, "bader_charge_e": 1.7}, "Ge": {"coordination": 3.9, "bond_A": 1.876, "bader_charge_e": 2.06}, "N": {"coordination": 3.9, "bond_A": 1.941, "bader_charge_e": -1.73}}}, "gap_eV": {"r²SCAN+rVV10": 1.63, "HSE06": 2.52}}, "uniform_reversal": {"by the layered hexagonal structure": {"motion": "Each buckled layer flattens, and buckles the other way.", "barrier_meV_per_formula_unit": {"r²SCAN+rVV10": 407.6, "r²SCAN": 416.6, "PBEsol": 383.3, "LDA": 394.5, "HSE06": 414.5}, "polarisation_uC_per_cm2": {"r²SCAN+rVV10": 132.1, "r²SCAN": 131.5, "PBEsol": 131.5, "LDA": 134.2}, "steepest_slope_as_a_field_there_and_back_MV_per_cm": {"r²SCAN+rVV10": [40.2, 40.5], "r²SCAN": [40.6, 41.0], "PBEsol": [38.2, 38.5], "LDA": [39.3, 39.5]}, "reversed_state's_energy_meV_per_formula_unit": {"r²SCAN+rVV10": 1.7, "r²SCAN": 1.7, "PBEsol": 1.5, "LDA": 1.4}, "r²SCAN+rVV10": {"anions'_mean_travel_against_the_cations_A": 1.267, "effective_charge_of_an_anion_over_that_travel_e": -2.99, "images": {"charge_switched_uC_per_cm2": [0.0, 6.3, 16.3, 32.1, 57.3, 92.0, 132.2, 172.2, 206.8, 231.8, 247.7, 257.8, 264.2], "energy_meV_per_formula_unit": [0.0, 21.4, 78.2, 163.3, 269.1, 367.4, 408.4, 368.3, 271.8, 166.9, 81.6, 23.5, 1.7], "largest_force_left_eV_per_A": 0.08}}, "top": {"r²SCAN+rVV10": {"a_A": 3.343, "c_A": 4.571, "c_over_a": 1.367, "mean_u": 0.5001, "least_and_most_buckling_of_a_column_A": [-0.01, 0.0], "volume_per_cation_site_A3": 22.12, "by_element": {"Ga": {"coordination": 3.8, "bond_A": 1.96, "bader_charge_e": 1.7}, "Mg": {"coordination": 4.4, "bond_A": 2.084, "bader_charge_e": 1.71}, "Ge": {"coordination": 4.0, "bond_A": 1.905, "bader_charge_e": 2.09}, "N": {"coordination": 3.8, "bond_A": 1.963, "bader_charge_e": -1.77}}}, "gap_eV": {"r²SCAN+rVV10": 1.43, "HSE06": 2.26}}}}, "lowest_free_path_found": {"search": "PET-MAD relaxed 10 paths, towards 1 reversed state. The one that was kept, by its r²SCAN+rVV10 top, began as the route by the layered hexagonal structure, taken by single columns. It has 21 high summits in PET-MAD, of which r²SCAN+rVV10 refined 1.", "barrier_meV_per_formula_unit": {"r²SCAN+rVV10": 106.4, "r²SCAN": 101.3, "PBEsol": 98.7, "LDA": 104.8, "HSE06": 98.9}, "r²SCAN+rVV10": {"barrier_eV_per_cell": 5.11, "barrier_over_the_lowest_uniform_one": 0.26, "columns_at_the_top": {"under a fifth of the way": 14, "on their way": 1, "over four fifths of the way": 9}}, "top": {"r²SCAN+rVV10": {"a_A": 3.213, "c_A": 5.246, "c_over_a": 1.633, "mean_u": 0.4801, "least_and_most_buckling_of_a_column_A": [-0.72, 0.73], "volume_per_cation_site_A3": 23.44, "by_element": {"Ga": {"coordination": 3.9, "bond_A": 1.938, "bader_charge_e": 1.66}, "Mg": {"coordination": 3.9, "bond_A": 2.04, "bader_charge_e": 1.7}, "Ge": {"coordination": 3.9, "bond_A": 1.88, "bader_charge_e": 2.06}, "N": {"coordination": 3.8, "bond_A": 1.939, "bader_charge_e": -1.74}}}, "gap_eV": {"r²SCAN+rVV10": 1.63, "HSE06": 2.52}}}, "changes": {"from": "GaN, stress-free", "the barrier to uniform reversal by the layered hexagonal structure, in meV per formula unit": {"r²SCAN+rVV10": -82.6, "r²SCAN": -78.8, "PBEsol": -84.8, "LDA": -92.5, "HSE06": -75.2, "methods_agree_on_the_sign": "yes"}, "the barrier on the lowest free path found, in meV per formula unit": {"r²SCAN+rVV10": -19.8, "r²SCAN": -18.7, "PBEsol": -19.8, "LDA": -21.8, "HSE06": -17.5, "methods_agree_on_the_sign": "yes"}, "the polarisation that reverses by the layered hexagonal structure, in μC/cm²": {"r²SCAN+rVV10": -2.1, "r²SCAN": -2.0, "PBEsol": -2.2, "LDA": -2.4, "methods_agree_on_the_sign": "yes"}}, "r²SCAN+rVV10_structure_at_the_top_by_the_layered_hexagonal_structure": {"cell_A": [[10.03, 0.0, 0.0], [0.0, 11.581, 0.0], [0.0, 0.0, 9.143]], "fractional_positions": {"Ga": "0.0026 0.9986 0.9722; 0.1702 0.2494 0.9746; 0.0040 0.1640 0.2202; 0.9963 0.9958 0.4663; 0.1692 0.2486 0.4642; 0.0011 0.1669 0.7183; 0.1592 0.4127 0.7175; 0.9969 0.6686 0.2171; 0.1714 0.9158 0.2212; 0.0019 0.5009 0.4629; 0.9917 0.6657 0.7223; 0.1667 0.9202 0.7182; 0.3363 0.1645 0.2249; 0.4985 0.4167 0.2218; 0.4979 0.2513 0.4890; 0.3296 0.4997 0.9515; 0.5003 0.7485 0.9567; 0.5006 0.9178 0.2107; 0.5078 0.7532 0.4826; 0.5028 0.9187 0.7282; 0.8356 0.2494 0.9685; 0.6611 0.1713 0.2178; 0.6678 0.9993 0.4662; 0.8340 0.2463 0.4695; 0.6696 0.1649 0.7212; 0.8362 0.4151 0.7159; 0.6643 0.4971 0.9560; 0.8302 0.9208 0.2003; 0.6664 0.5017 0.4824; 0.8307 0.7563 0.4676; 0.6746 0.6696 0.7254; 0.8333 0.9207 0.7385", "Mg": "0.1704 0.4156 0.2207; 0.3349 0.9981 0.9671; 0.3373 0.9972 0.4718; 0.3309 0.1630 0.7140; 0.5003 0.4189 0.7168; 0.3342 0.6701 0.7181; 0.6646 0.0053 0.9725; 0.8317 0.7512 0.9712", "Ge": "0.0035 0.4986 0.9768; 0.1662 0.7472 0.9560; 0.1621 0.7483 0.4835; 0.4972 0.2543 0.9494; 0.3369 0.6649 0.2217; 0.3300 0.5005 0.4872; 0.8304 0.4166 0.2217; 0.6652 0.6626 0.2137", "N": "0.0017 0.9963 0.2214; 0.1679 0.2437 0.2192; 0.0000 0.1648 0.4638; 0.1670 0.4216 0.4666; 0.0011 0.0021 0.7175; 0.1574 0.2531 0.7195; 0.0018 0.1663 0.9749; 0.1637 0.4200 0.9715; 0.9878 0.5015 0.2071; 0.1728 0.7426 0.2225; 0.0019 0.6663 0.4649; 0.1590 0.9033 0.4653; 0.9961 0.5011 0.7331; 0.1545 0.7508 0.7178; 0.0111 0.6600 0.9742; 0.1603 0.9019 0.9742; 0.3334 0.9984 0.2188; 0.4984 0.2552 0.2108; 0.3355 0.1738 0.4676; 0.4957 0.4230 0.4707; 0.3334 0.9890 0.7199; 0.5096 0.2481 0.7284; 0.3396 0.1765 0.9713; 0.4953 0.4185 0.9681; 0.3411 0.5089 0.2325; 0.4987 0.7417 0.2251; 0.3270 0.6671 0.4649; 0.5099 0.9112 0.4611; 0.3204 0.4981 0.7059; 0.5124 0.7486 0.7165; 0.3269 0.6660 0.9752; 0.5034 0.9053 0.9774; 0.6675 0.0056 0.2226; 0.8338 0.2563 0.2184; 0.6654 0.1710 0.4664; 0.8359 0.4179 0.4559; 0.6689 0.0016 0.7156; 0.8352 0.2520 0.7195; 0.6622 0.1829 0.9731; 0.8383 0.4202 0.9821; 0.6695 0.4974 0.2205; 0.8275 0.7485 0.2207; 0.6695 0.6638 0.4481; 0.8330 0.9172 0.4682; 0.6785 0.5055 0.7184; 0.8339 0.7522 0.7171; 0.6580 0.6578 0.9904; 0.8400 0.9220 0.9700"}}, "run_times": ["one route's r²SCAN+rVV10 relaxations and elastic bands in our DFT code, with starts and steps from PET-MAD (96 atoms): 968 s on 8 vCPUs (AMD EPYC 9755).", "a search for paths with PET-MAD, and its r²SCAN+rVV10 saddles in our DFT code, 2 runs (96 atoms): 3,127 to 4,488 s each on 16 vCPUs (AMD EPYC 9755, Intel Xeon 6975P-C).", "r²SCAN+rVV10 single points in our DFT code, with a search for lower electronic states and Bader charges (96 atoms): 641 s on 8 vCPUs (AMD EPYC 9755).", "the phases, bands and saddle relaxed again in r²SCAN, in our DFT code, with steps from PET-MAD (96 atoms): 793 s on 8 vCPUs (AMD EPYC 9755).", "r²SCAN single points in our DFT code, with a search for lower electronic states (96 atoms): 160 s on 8 vCPUs (AMD EPYC 9755).", "the phases, bands and saddle relaxed again in PBEsol, in our DFT code, with steps from PET-MAD (96 atoms): 383 s on 8 vCPUs (AMD EPYC 9755).", "PBEsol single points in our DFT code, with a search for lower electronic states (96 atoms): 118 s on 8 vCPUs (AMD EPYC 9755).", "the phases, bands and saddle relaxed again in LDA, in our DFT code, with steps from PET-MAD (96 atoms): 385 s on 8 vCPUs (AMD EPYC 9755).", "LDA single points in our DFT code, with a search for lower electronic states (96 atoms): 103 s on 8 vCPUs (AMD EPYC 9755).", "HSE06 single points in our DFT code, with a search for lower electronic states (96 atoms): 57 s on one H100.", "r²SCAN+rVV10 single points in our DFT code, with a search for lower electronic states and Berry phases (96 atoms): 240 s on 8 vCPUs (AMD EPYC 9755).", "r²SCAN single points in our DFT code, with a search for lower electronic states and Berry phases (96 atoms): 280 s on 8 vCPUs (AMD EPYC 9755).", "PBEsol single points in our DFT code, with a search for lower electronic states and Berry phases (96 atoms): 195 s on 8 vCPUs (AMD EPYC 9755).", "LDA single points in our DFT code, with a search for lower electronic states and Berry phases (96 atoms): 177 s on 8 vCPUs (AMD EPYC 9755)."]}